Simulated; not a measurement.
{"what": "the Si 2p, Ga 2p and N 1s XPS lines at a defect", "defect": "a vacancy of N", "place": "1.2 Å into the amorphous Si₃N₄ from interface 1, the metal face, (0001), of Al₀.₂₅Ga₀.₇₅N under Si₃N₄", "stack": "Si₃N₄ on the polar faces of Al₀.₂₅Ga₀.₇₅N", "series": ["XPS lines: the N vacancy in a stack of Si₃N₄ on the polar faces of Al₀.₂₅Ga₀.₇₅N, by its depth at interface 1, the metal face, (0001), of Al₀.₂₅Ga₀.₇₅N under Si₃N₄"], "model": "The clean cell has 292 atoms and is 11.5 × 11.5 Å in the plane. It repeats 12 Å of Al₀.₂₅Ga₀.₇₅N and 11 Å of amorphous Si₃N₄, with no vacuum. In the plane the Al₀.₂₅Ga₀.₇₅N has r²SCAN's lattice constant of GaN (a = 3.184 Å). About a quarter of each plane's cations are Al, at random, but its band edges are an ordered alloy's. The film is one small network of about 3.0 g/cm³, which stands in for the glass. 10% of its atoms are H, which its band edges and permittivity leave out. Interface 1 has ten Ga–N and three Al–N bonds to the film. Interface 2 has seven N–Si bonds to the film, with three threefold N atoms left unbonded to it. Both faces' bonding was chosen by counting electrons, to fill every bond and to offset the crystal's polarisation. In r²SCAN the highest filled level, which lies mostly on N in the film, is 0.5 eV over the channel's valence edge. The cell has one twofold N atom, five fourfold N atoms and one fivefold Si atom. The cell has the bonds of a model of Si₃N₄ on the polar faces of GaN. That is one of 48 networks that were annealed by switching bonds under a model of springs, with 21 H atoms on chosen sorts of site. The learned potential PET-MAD relaxed the lowest, and r²SCAN chose among eight for a low energy, a clean gap, a small field in the channel and a usual density. The cell was aged until 47 anneals and pushes with PET-MAD proposed nothing that r²SCAN put 0.01 eV lower. r²SCAN then relaxed its atoms and its period. A real interface has many local structures, and this is only one.", "method": "XPS binding energies by ΔSCF in VASP 6.6.1, with plane waves to 420 eV and PAW potentials, in the screened hybrid HSE06, the meta-GGA r²SCAN and the GGA PBEsol, each self-consistent. A binding energy is the total energy with one core electron taken from one atom, less the ground state's, with the atoms held. The valence electrons relax about the hole. The hole is spherical and has no spin, and the other core electrons are frozen, so there are no multiplets, spin–orbit splittings, satellites or widths. The structures were relaxed beforehand in our DFT code's HSE06. The runs have the one k-point (¼, ¼, ¼). The electron leaves the cell, and the hole's periodic images are removed by this study's own solution of Komsa and Pasquarello's model, with the layers' calculated optical permittivities. That leaves a lone hole at its nearest interface, with the thick layer on each side going on for ever, and with any layer of under 8.5 Å between them as it is. No layer has free carriers. The defect has the lowest form that a search found near its site, from starts that were built by rule or proposed by learned potentials. It's named as it was built, and its bonds show what it became. Only a few of the added and near atoms have a hole. Most near ones were picked for a bond to an added atom or for the largest change of their potential in our DFT code, so they aren't typical. Each charge has the spin that a search for lower electronic states found in our DFT code, and keeps it with the hole. Of the charges that stayed at the defect, those given are up to three that HSE06 has lowest as the Fermi level crosses the gap of Al₀.₂₅Ga₀.₇₅N, with the one at its top, and the neutral one of a bare O vacancy. None under −4 was tried, and those over +4 only for some impurities and added protons. The defect's own images are removed by that model too, with static permittivities, and its cell is lined up with the clean stack at the far atoms. The PAW files are Al_GW, Ga_d, H, N and Si_GW. VASP's warning from BRMIX comes once, as a charged cell's run starts from neutral atoms' densities, and is harmless there. Where mixing didn't settle, a run went on by direct minimisation, and any error from FEXCP is that first try's.", "known_errors": "Against measurements, this study's HSE06 values (r²SCAN's at metals) were off on average by 0.32 eV (28.4%) in 55 shifts of atoms at interfaces or defects (with the right sign in 50 of the 51 of 0.3 eV or more), 0.33 eV (12.1%) in 16 shifts between layers (with the right sign in 16 of the 16 of 0.3 eV or more) and 0.42 eV (42% of a typical shift of 1 eV) in 38 lines counted from another element's or from a metal's Fermi level. Our marks are 25% with nine right signs in ten for each of the first two groups, and 0.5 eV for the third. By those, the first misses. Without GeO₂'s values, whose miss led us to change Ge's PAW file, the first group was 0.29 eV (26.6%) off, and the first misses. 49 more measured values have no calculated one. A measured peak's assignment to a bonding is itself often inferred, and some were measured on another shell, as Ga's and Ge's 3d. Of the shifts in the first two groups, Si's 36 were 0.20 eV (10.8%) off; Ga's 6 were 0.39 eV (55%) off, too small. As a test of the frozen core, HSE06's shifts between gas molecules were set against all-electron ΔSCF in PySCF: Si 2p was, on average over 5 shifts, 0.26 eV (12%) too large; Ga 2p was, on average over 2 shifts, 0.08 eV (5%) too large; N 1s was, on average over 5 shifts, 0.07 eV (2%) off. In r²SCAN, a cell of twice the area moved six shifts in three clean stacks by up to 0.04 eV (4% of a shift of 1 eV), and a 4 × 4 mesh of k-points by up to 0.01. A shift between two layers includes this model's interface dipole. Its error can only be judged from the band offsets, which have the functional's own error too. In our DFT code's HSE06 its barrier for holes from Al₀.₂₅Ga₀.₇₅N into amorphous Si₃N₄, at its (0001) face, is 0.83 eV (19% of the latter layer's calculated gap) under one laboratory's measurement. Over this study's defects the size checks average 0.02, 0.03 and 0.07 eV at charges 0, ±1 and ±2 (about 9, 3 and 6% of the initial-state changes), though far-reaching forms have none. At ±3 and ±4, where few have one, the correction for the defect's images averages 0.4 eV (25%). No higher charge has one, so those are the least sure. ", "notes": ["A hole and its periodic images can pull an empty level under the filled ones, and the lowest state then has electrons in that level, which sudden photoemission need not put there. Where that happened or was likely, or the run didn't settle, the value is instead that of the state which direct minimisation reaches from the ground state's orbitals, with no empty bands, of which VASP warns. That is so in r²SCAN for Si198 in charge +3.", "No value is given where the far atoms' levels don't move as a lone hole would move them, so that its images can't be removed. That is so in PBEsol for Si198 in charge +3."], "conventions": "A shift is positive where the binding energy is higher, and counts from a layer's mean line in the clean stack: Si 2p from that of the amorphous Si₃N₄ and Ga 2p and N 1s from that of the Al₀.₂₅Ga₀.₇₅N. A mean line is that of the layer's regular inner atoms, with their mean initial state and the mean screening of up to three of them. A shift's initial-state part is that of the core's Kohn–Sham level in the ground state, and its final-state part is the rest, which comes from how the hole is screened. Each binding energy is calculated as a difference from the same line in a gas, and put on an absolute scale by the measured Si 2p at 107.3 eV in SiH₄ (as given in Ozaki, arXiv:1607.05544, 2016) and N 1s at 405.56 eV in NH₃ (as given in Huang, J. Chem. Theory Comput., 20, 7990, 2024). A shift uses no measured value. The valence edge of Al₀.₂₅Ga₀.₇₅N is its bulk's, at the layer's middle in the clean stack, in each functional's own bands, and a crystal's includes spin–orbit coupling. Its distance from this cell's last filled level is our DFT code's, with r²SCAN's for PBEsol. A measurement from the Fermi level is higher by that level's height over the edge. An IAO charge is an atom's charge in our DFT code's intrinsic atomic orbitals, in HSE06, without the hole. Atoms keep their numbers in the clean stack. A depth counts from the plane that divides two layers, which an interface's own atoms can lie on either side of. Interface 1 is the metal face, (0001), of Al₀.₂₅Ga₀.₇₅N under Si₃N₄. Interface 2 is the N face, (000-1), of Al₀.₂₅Ga₀.₇₅N under Si₃N₄. Added atoms follow the last. A change is an atom's binding energy with the defect, less its own in the clean stack. Places in Å count from the defect's centre, with z across the layers. A size check is what a cell of twice the area, relaxed again, would add to a line's initial-state part, going by the potential at that atom in our DFT code's HSE06. The values don't include it.", "mean_lines_of_the_clean_stack": [{"line": "Ga 2p", "layer": "Al₀.₂₅Ga₀.₇₅N", "inner_atoms": 33, "of_which_a_hole_counts_in_the_mean": 1, "shift_eV": "the zero", "Ga 2p binding energy from the valence edge of Al₀.₂₅Ga₀.₇₅N, less that of gaseous GaCl₃ from the vacuum, eV": {"HSE06": -11.27, "r²SCAN": -10.68, "PBEsol": -10.37}, "standard_deviation_of_their_initial_state_shifts_in_PBEsol_eV": 0.07, "slope_of_the_layer's_initial_state_shifts_along_z_in_PBEsol_eV_per_nm": -0.14, "part of the line that is screening by the other layers, in the continuum model, eV": 0.01}, {"line": "N 1s", "layer": "Al₀.₂₅Ga₀.₇₅N", "inner_atoms": 45, "of_which_a_hole_counts_in_the_mean": 1, "shift_eV": "the zero", "N 1s binding energy from the valence edge of Al₀.₂₅Ga₀.₇₅N, eV": {"HSE06": 395.01, "r²SCAN": 395.48, "PBEsol": 395.91}, "standard_deviation_of_their_initial_state_shifts_in_PBEsol_eV": 0.23, "slope_of_the_layer's_initial_state_shifts_along_z_in_PBEsol_eV_per_nm": -0.14, "part of the line that is screening by the other layers, in the continuum model, eV": 0.01}, {"line": "Si 2p", "layer": "amorphous Si₃N₄", "inner_atoms": 28, "of_which_a_hole_counts_in_the_mean": 3, "shift_eV": "the zero", "Si 2p binding energy from the valence edge of Al₀.₂₅Ga₀.₇₅N, eV": {"HSE06": 99.85, "r²SCAN": 100.35, "PBEsol": 100.45}, "standard_deviation_of_their_initial_state_shifts_in_PBEsol_eV": 0.46, "slope_of_the_layer's_initial_state_shifts_along_z_in_PBEsol_eV_per_nm": 0.28, "part of the line that is screening by the other layers, in the continuum model, eV": -0.02}, {"line": "N 1s", "layer": "amorphous Si₃N₄", "inner_atoms": 38, "of_which_a_hole_counts_in_the_mean": 3, "shift_eV": {"HSE06": 0.16, "r²SCAN": 0.19, "PBEsol": 0.14}, "N 1s binding energy from the valence edge of Al₀.₂₅Ga₀.₇₅N, eV": {"HSE06": 395.16, "r²SCAN": 395.67, "PBEsol": 396.05}, "standard_deviation_of_their_initial_state_shifts_in_PBEsol_eV": 0.32, "slope_of_the_layer's_initial_state_shifts_along_z_in_PBEsol_eV_per_nm": 0.28, "part of the line that is screening by the other layers, in the continuum model, eV": -0.02}], "the_same_atoms_in_the_clean_stack": [{"atom": "Si198", "place": "1.7 Å into the amorphous Si₃N₄ from interface 1", "bonds_angstrom": {"N253": 1.723, "N243": 1.748, "N238": 1.75, "N262": 1.766}, "iao_charge": 1.47, "Si 2p shift, eV": {"HSE06": -0.55, "r²SCAN": -0.53, "PBEsol": -0.5}, "parts_of_PBEsol's_shift_eV": {"initial_state": -0.5, "final_state": 0.0}}, {"atom": "Ga149", "place": "0.7 Å into the Al₀.₂₅Ga₀.₇₅N from interface 1", "bonds_angstrom": {"N253": 1.898, "N135": 1.951, "N133": 1.952, "N123": 1.967}, "iao_charge": 0.84, "Ga 2p shift, eV": {"HSE06": -0.23, "r²SCAN": -0.22, "PBEsol": -0.2}, "parts_of_PBEsol's_shift_eV": {"initial_state": -0.24, "final_state": 0.04}}, {"atom": "N286", "place": "3.9 Å into the amorphous Si₃N₄ from interface 1", "bonds_angstrom": {"Si234": 1.701, "Si206": 1.712, "Si193": 1.774}, "bond_angles_degrees": [104, 121, 128], "iao_charge": -1.1, "N 1s shift, eV": {"HSE06": 0.1, "r²SCAN": 0.14, "PBEsol": 0.09}, "parts_of_PBEsol's_shift_eV": {"initial_state": -0.64, "final_state": 0.73}}], "with_the_defect": [{"charge": "+3", "net_spin_moment_mu_B": 0, "Fermi levels at which our DFT code's HSE06 has it lowest of the charges that stayed at the defect, in eV over the valence edge of Al₀.₂₅Ga₀.₇₅N where that layer comes nearest, in a gap of 3.72 eV": [0.0, 1.03], "place": "1.2 Å into the amorphous Si₃N₄ from interface 1", "new_bonds_angstrom": {"Si211–N286": 1.99}, "atoms_with_a_hole": [{"atom": "Si198", "which": "2.1 Å from the defect's centre", "place": "1.8 Å into the amorphous Si₃N₄ from interface 1", "bonds_angstrom": {"N243": 1.635, "N238": 1.66, "N262": 1.688}, "bond_angles_degrees": [112, 117, 131], "iao_charge": 1.49, "Si 2p shift, eV": {"HSE06": 1.51, "r²SCAN": 1.35}, "change_eV": {"HSE06": 2.06, "r²SCAN": 1.88}, "size_check_eV": 0.1}, {"atom": "Ga149", "which": "2.3 Å from the defect's centre", "place": "1.1 Å into the Al₀.₂₅Ga₀.₇₅N from interface 1", "bonds_angstrom": {"N133": 1.88, "N123": 1.883, "N135": 1.886}, "bond_angles_degrees": [119, 119, 120], "iao_charge": 0.91, "Ga 2p shift, eV": {"HSE06": 1.83, "r²SCAN": 1.73, "PBEsol": 1.6}, "parts_of_PBEsol's_shift_eV": {"initial_state": 1.71, "final_state": -0.11}, "change_eV": {"HSE06": 2.06, "r²SCAN": 1.95, "PBEsol": 1.8}, "parts_of_PBEsol's_change_eV": {"initial_state": 1.95, "final_state": -0.15}, "size_check_eV": 0.07}, {"atom": "N286", "which": "4.8 Å from the defect's centre", "place": "3.6 Å into the amorphous Si₃N₄ from interface 1", "bonds_angstrom": {"Si206": 1.816, "Si234": 1.841, "Si193": 1.876, "Si211": 1.987}, "iao_charge": -1.0, "N 1s shift, eV": {"HSE06": 2.38, "r²SCAN": 2.34, "PBEsol": 2.16}, "parts_of_PBEsol's_shift_eV": {"initial_state": 1.84, "final_state": 0.32}, "change_eV": {"HSE06": 2.28, "r²SCAN": 2.2, "PBEsol": 2.08}, "parts_of_PBEsol's_change_eV": {"initial_state": 2.48, "final_state": -0.4}, "size_check_eV": 0.1}], "near_atoms_angstrom": {"Si198": [-1.94, -0.53, 0.67], "Ga149": [0.17, 0.09, -2.27], "N243": [-1.55, -1.94, -0.06], "N262": [-1.46, 0.1, 2.16], "Si211": [2.15, -1.57, 1.11], "N275": [1.15, -1.07, 2.43], "N151": [1.11, -2.69, 0.05], "N135": [0.6, 1.93, -2.2], "N133": [-1.61, -0.42, -2.56], "N238": [-3.08, 0.41, -0.06], "N123": [1.54, -1.18, -2.52], "N276": [3.12, -0.68, 0.09], "Si225": [-0.13, -0.24, 3.27], "Si208": [-0.59, -3.23, 0.47], "H156": [-0.68, 3.21, 0.88], "N242": [0.68, 2.78, 2.05], "Ga146": [-2.04, -2.21, -1.98], "N286": [3.23, -2.51, 2.49]}, "PBEsol's initial-state changes of the near atoms' lines, with no hole, eV": {"Si198 2p": 1.94, "Ga149 2p": 1.95, "N243 1s": 2.1, "N262 1s": 2.0, "Si211 2p": 1.98, "N275 1s": 1.2, "N151 1s": 1.46, "N135 1s": 1.22, "N133 1s": 1.27, "N238 1s": 1.29, "N123 1s": 1.28, "N276 1s": 1.14, "Si225 2p": 1.34, "Si208 2p": 1.45, "N242 1s": 0.81, "Ga146 2p": 1.16}}, {"charge": "+1", "net_spin_moment_mu_B": 0, "Fermi levels at which our DFT code's HSE06 has it lowest of the charges that stayed at the defect, in eV over the valence edge of Al₀.₂₅Ga₀.₇₅N where that layer comes nearest, in a gap of 3.72 eV": [1.04, 2.93], "place": "1.2 Å into the amorphous Si₃N₄ from interface 1", "atoms_with_a_hole": [{"atom": "Si198", "which": "1.8 Å from the defect's centre", "place": "1.6 Å into the amorphous Si₃N₄ from interface 1", "bonds_angstrom": {"N243": 1.705, "N238": 1.723, "N262": 1.749}, "bond_angles_degrees": [103, 107, 125], "iao_charge": 1.24, "Si 2p shift, eV": {"HSE06": 0.03, "r²SCAN": -0.07, "PBEsol": -0.04}, "parts_of_PBEsol's_shift_eV": {"initial_state": 0.54, "final_state": -0.58}, "change_eV": {"HSE06": 0.58, "r²SCAN": 0.46, "PBEsol": 0.46}, "parts_of_PBEsol's_change_eV": {"initial_state": 1.04, "final_state": -0.58}, "size_check_eV": 0.02}, {"atom": "Ga149", "which": "1.7 Å from the defect's centre", "place": "0.6 Å into the Al₀.₂₅Ga₀.₇₅N from interface 1", "bonds_angstrom": {"N135": 1.95, "N133": 1.957, "N123": 1.973}, "bond_angles_degrees": [108, 110, 111], "iao_charge": 0.58, "Ga 2p shift, eV": {"HSE06": 0.52, "r²SCAN": 0.46, "PBEsol": 0.44}, "parts_of_PBEsol's_shift_eV": {"initial_state": 0.75, "final_state": -0.31}, "change_eV": {"HSE06": 0.74, "r²SCAN": 0.68, "PBEsol": 0.64}, "parts_of_PBEsol's_change_eV": {"initial_state": 0.98, "final_state": -0.34}, "size_check_eV": 0.01}, {"atom": "N286", "which": "5.1 Å from the defect's centre", "place": "3.9 Å into the amorphous Si₃N₄ from interface 1", "bonds_angstrom": {"Si234": 1.707, "Si206": 1.709, "Si193": 1.775}, "bond_angles_degrees": [104, 120, 128], "iao_charge": -1.1, "N 1s shift, eV": {"HSE06": 0.42, "r²SCAN": 0.45, "PBEsol": 0.37}, "parts_of_PBEsol's_shift_eV": {"initial_state": -0.33, "final_state": 0.7}, "change_eV": {"HSE06": 0.32, "r²SCAN": 0.31, "PBEsol": 0.29}, "parts_of_PBEsol's_change_eV": {"initial_state": 0.31, "final_state": -0.02}, "size_check_eV": 0.02}], "near_atoms_angstrom": {"Ga149": [0.11, 0.05, -1.75], "Si198": [-1.64, -0.42, 0.48], "Si211": [1.35, -1.04, 0.61], "N262": [-1.45, 0.11, 2.14], "N151": [0.82, -2.62, -0.05], "N243": [-1.85, -2.04, -0.01], "N275": [1.11, -1.0, 2.33], "N135": [0.57, 1.89, -2.18], "N276": [2.92, -0.66, 0.05], "N133": [-1.62, -0.44, -2.53], "N238": [-3.01, 0.46, -0.06], "N123": [1.47, -1.17, -2.49], "Si225": [-0.16, -0.21, 3.24], "H156": [-0.66, 3.18, 0.88], "Si208": [-0.81, -3.26, 0.44], "N242": [0.71, 2.83, 2.03], "Ga146": [-2.11, -2.22, -1.94], "N286": [3.45, -2.55, 2.74]}, "PBEsol's initial-state changes of the near atoms' lines, with no hole, eV": {"Ga149 2p": 0.98, "Si198 2p": 1.04, "Si211 2p": 1.02, "N262 1s": 0.88, "N151 1s": 0.66, "N243 1s": 0.78, "N275 1s": 0.71, "N135 1s": 0.53, "N276 1s": 0.75, "N133 1s": 0.49, "N238 1s": 0.49, "N123 1s": 0.5, "Si225 2p": 0.5, "Si208 2p": 0.52, "N242 1s": 0.34, "Ga146 2p": 0.43}}, {"charge": "−1", "net_spin_moment_mu_B": 0, "Fermi levels at which our DFT code's HSE06 has it lowest of the charges that stayed at the defect, in eV over the valence edge of Al₀.₂₅Ga₀.₇₅N where that layer comes nearest, in a gap of 3.72 eV": [3.15, 3.72], "place": "1.2 Å into the amorphous Si₃N₄ from interface 1", "new_bonds_angstrom": {"Ga149–Si198": 2.4, "Si198–Si211": 2.33, "Si215–N238": 1.77}, "broken_bonds_angstrom": {"Si198–N238": 2.85, "Si215–N278": 2.97}, "atoms_with_a_hole": [{"atom": "Si198", "which": "1.1 Å from the defect's centre", "place": "1.6 Å into the amorphous Si₃N₄ from interface 1", "bonds_angstrom": {"N243": 1.786, "N262": 1.823, "Si211": 2.331, "Ga149": 2.405}, "iao_charge": 0.67, "Si 2p shift, eV": {"HSE06": -2.12, "r²SCAN": -2.15, "PBEsol": -1.93}, "parts_of_PBEsol's_shift_eV": {"initial_state": -1.28, "final_state": -0.65}, "change_eV": {"HSE06": -1.57, "r²SCAN": -1.62, "PBEsol": -1.44}, "parts_of_PBEsol's_change_eV": {"initial_state": -0.78, "final_state": -0.66}, "size_check_eV": 0.05}, {"atom": "Ga149", "which": "1.8 Å from the defect's centre", "place": "0.6 Å into the Al₀.₂₅Ga₀.₇₅N from interface 1", "bonds_angstrom": {"N135": 1.953, "N133": 1.965, "N123": 2.072, "Si198": 2.405}, "iao_charge": 0.55, "Ga 2p shift, eV": {"HSE06": -0.7, "r²SCAN": -0.71, "PBEsol": -0.66}, "parts_of_PBEsol's_shift_eV": {"initial_state": -0.36, "final_state": -0.3}, "change_eV": {"HSE06": -0.48, "r²SCAN": -0.5, "PBEsol": -0.46}, "parts_of_PBEsol's_change_eV": {"initial_state": -0.13, "final_state": -0.33}, "size_check_eV": 0.03}, {"atom": "N286", "which": "5.2 Å from the defect's centre", "place": "4.0 Å into the amorphous Si₃N₄ from interface 1", "bonds_angstrom": {"Si234": 1.698, "Si206": 1.706, "Si193": 1.771}, "bond_angles_degrees": [104, 121, 128], "iao_charge": -1.11, "N 1s shift, eV": {"HSE06": -0.22, "r²SCAN": -0.17, "PBEsol": -0.2}, "parts_of_PBEsol's_shift_eV": {"initial_state": -0.94, "final_state": 0.74}, "change_eV": {"HSE06": -0.32, "r²SCAN": -0.31, "PBEsol": -0.29}, "parts_of_PBEsol's_change_eV": {"initial_state": -0.29, "final_state": 0.0}, "size_check_eV": -0.01}], "near_atoms_angstrom": {"Si198": [-0.88, -0.41, 0.44], "Ga149": [-0.12, 0.19, -1.76], "Si211": [1.3, -1.17, 0.77], "N262": [-1.31, 0.16, 2.11], "N243": [-1.7, -1.92, -0.05], "N151": [0.88, -2.76, -0.03], "N276": [2.84, -0.71, 0.1], "N275": [1.23, -1.1, 2.51], "N123": [1.34, -1.1, -2.47], "N135": [0.49, 1.98, -2.27], "N133": [-1.8, -0.39, -2.62], "Si225": [-0.08, -0.24, 3.28], "H156": [-0.79, 3.1, 0.83], "Si208": [-0.81, -3.29, 0.43], "N238": [-3.29, 1.02, -0.07], "N242": [0.71, 2.81, 2.07], "Ga146": [-2.17, -2.14, -1.9], "N286": [3.49, -2.6, 2.81]}, "PBEsol's initial-state changes of the near atoms' lines, with no hole, eV": {"Si198 2p": -0.78, "Ga149 2p": -0.13, "Si211 2p": -0.76, "N262 1s": 0.23, "N243 1s": -0.03, "N151 1s": -0.32, "N276 1s": -0.19, "N275 1s": -0.51, "N123 1s": -0.16, "N135 1s": -0.25, "N133 1s": -0.4, "Si225 2p": -0.23, "Si208 2p": -0.23, "N238 1s": -0.03, "N242 1s": -0.3, "Ga146 2p": -0.34}}], "agreement_of_the_functionals_on_the_changes": {"margin": 0.1, "all methods": {"on_each_atom's_sign": {"agree": 9, "disagree": 0}, "on_each_pair's_order": {"agree": 35, "disagree": 0, "too_close_to_tell": 1}}, "r²SCAN against HSE06": {"on_each_atom's_sign": {"agree": 9, "disagree": 0}, "on_each_pair's_order": {"agree": 35, "disagree": 0, "too_close_to_tell": 1}, "mean_difference": -0.0689, "mean_absolute_difference_as_percent_of_the_mean_size": 6.1, "mean_absolute_difference_in_changes_between_atoms_as_percent_of_their_mean_size": 4.6}, "PBEsol against HSE06": {"on_each_atom's_sign": {"agree": 8, "disagree": 0}, "on_each_pair's_order": {"agree": 28, "disagree": 0}, "mean_difference": -0.0662, "mean_absolute_difference_as_percent_of_the_mean_size": 10.7, "mean_absolute_difference_in_changes_between_atoms_as_percent_of_their_mean_size": 10.1}}, "median minutes for one hole on 32 CPUs, with each functional starting from the last one's orbitals": {"PBEsol": 4.8, "r²SCAN": 5.3, "HSE06": 41.7}, "run_times": ["single points of the ground state in VASP, in PBEsol, then r²SCAN, then HSE06, 4 runs (291 to 292 atoms): 3,664 to 4,810 s each on 32 vCPUs (AMD EPYC).", "single points with a core hole in VASP, in PBEsol, then r²SCAN, then HSE06, 20 runs (291 to 292 atoms): 2,336 to 5,077 s each on 32 vCPUs (AMD EPYC, Intel Xeon).", "single points with a core hole in VASP, in PBEsol, then r²SCAN, 3 runs (291 atoms): 707 to 2,280 s each on 32 vCPUs (AMD EPYC).", "single points with a core hole and no empty bands in VASP, from PBEsol's ground state, in PBEsol, then r²SCAN (291 atoms): 868 s on 32 vCPUs (AMD EPYC)."]}